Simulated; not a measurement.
{"formula": "NaClO3", "space_group": "P2_13", "property": "relaxed structure and ground state", "method": {"name": "rVV10", "program": "VASP 6.6.1", "in_general": "The crystal is relaxed with density functional theory in VASP, a plane-wave PAW code, using rVV10, a nonlocal van der Waals functional, with spin. DFT starts from a learned potential's guess (PET-MAD or PET-OMat) where that lies near the starting structure, and from the starting structure too where the guess goes far. A few collinear magnetic orders are tried wherever a moment survives, and the relaxation keeps the starting symmetry unless such an order lowers it. All this is at 0 K, for perfectly ordered crystals, without zero-point energy, spin–orbit coupling or a Hubbard U. VASP gives the energies, forces and stresses, and our own optimiser moves the atoms and the cell, with the stress corrected for the finite cutoff."}, "structure": {"cell": {"a": 6.543}, "sites": [["Na", "4a", 0.0695, 0.0695, 0.0695], ["Cl", "4a", 0.4149, 0.4149, 0.4149], ["O", "12b", 0.0041, 0.2023, 0.4044]], "relaxed_in": "rVV10", "starting_structure": "a measured one from the Crystallography Open Database", "before_relaxation": {"space_group": "P2_13", "cell": {"a": 6.57}, "sites": [["Na", "4a", 0.064, 0.064, 0.064], ["Cl", "4a", 0.417, 0.417, 0.417], ["O", "12b", 0, 0.197, 0.408]]}}, "values": {"volume_Å3_per_atom": 14.0, "density_g_per_cm3": 2.52, "formation_energy_eV_per_atom": -0.764, "band_gap_eV": 5.33, "least_direct_gap_eV": 5.33, "magnetic_order": "none"}, "measured": ["Measured at an unlisted temperature: a = 6.570 Å (Zeitschrift für Kristallographie 71, 517, 1929; COD 1010216). Cells that old were often given in kX units, and so may be 0.2% too short. The relaxed volume is 1.2% smaller. In the measured cell, the relaxed fractional coordinates put every atom within 0.07 Å of its measured place."], "notes_on_the_results": {"notes": ["Relaxed NaClO₃: space group P2_13, 20 atoms in the primitive cell, 14.00 Å³ per atom, 2.52 g/cm³", "Neighbours: Na has 6 O (3 at 2.40 and 3 at 2.46 Å) [NaO₆ octahedron, angles 84 to 105°]. Cl has 3 O at 1.52 Å. O has 1 Cl at 1.52 Å and 2 Na at 2.40 and 2.46 Å.", "Formation energy: −0.764 eV per atom, from bcc Na (space group Im-3m), Cl₂ molecules and O₂ molecules.", "Magnetism: no moments survive from a start with parallel spins.", "Band gap (rVV10): 5.33 eV, direct, at a point near k = (0.4, 0, 0). Here k is in the reciprocal axes of the conventional cell."]}, "run_times": {"this_calculation": ["VASP, rVV10 single point, 2 runs (20 atoms): 30 s (3×3×3 k-mesh, spin-polarised, light settings) and 34 s (5×5×5 k-mesh) on 32 vCPUs (AMD EPYC).", "The learned potential PET-OMat, finite-difference Hessian to precondition DFT's relaxation (20 atoms): 10 s on 4 vCPUs (Intel Xeon).", "VASP, rVV10 relaxation (20 atoms, 3×3×3 k-mesh, 4 steps): 75 s on 32 vCPUs (AMD EPYC).", "VASP, rVV10 single point with band energies (20 atoms, 32 k-points, bands at 52 k-points): 82 s on 32 vCPUs (AMD EPYC).", "Together these used 2.0 vCPU-hours."]}}